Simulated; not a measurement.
{"formula": "Ba2GeO4", "space_group": "P2_1/c", "property": "point defect", "of": {"defect": "K on Ba's site", "site": ["Ba", "4e", 0.3192, 0.658, 0.5793]}, "method": {"name": "HSE06 supercell at one k-point, with the atoms held where r²SCAN left them after a search in PBEsol, and corrected for its size", "program": "VASP 6.6.1, with our DFT code for the band gap and the permittivities, and pydefect 0.10.1 for the correction", "known_error": "Only two deep acceptors' levels were checked, which were 0.06 and 0.13 eV deeper than measured; it binds localised holes less deeply than our study in r²SCAN, by up to 2 eV in the widest gaps."}, "notes": ["Charges from +1 to −1 were calculated, in a supercell of 56 atoms whose images lie 9.7 Å apart. There, at one mean-value k-point, away from Γ, VASP relaxed eleven defect structures with PBEsol, and then, with r²SCAN, the best at each charge that the defect held. A relaxation stops, often at its first step in the second functional, once it is predicted to gain under 4 meV more in the first or 8 meV in the second, and that gain is counted. One that runs out of steps may have up to 50 meV left. The size correction (after Kumagai and Oba) uses a static permittivity of 13 to 21 by axis. Of two sites it is on the one that is lowest at a charge of −1, by 0.36 eV in PBEsol. Its other charges were started only there, and on another site its levels may differ.", "This K has no valence electron left to give once the defect's charge is −1, so at +1 the further holes are on the host's atoms. Only the nearest neighbours are listed, so longer bonds may be left out.", "The remaining notes are on the crystal's structure and ground state.", "The gap in r²SCAN is typically 20 to 30% too narrow, by our tests."], "caution": "Some of these results are doubtful; see the notes after them.", "values": {"host_band_gap_eV": 5.83, "stable_charges": [1, 0, -1], "transition_levels": [{"charges": "+1/0", "above_valence_band_eV": 0.62, "below_conduction_band_eV": 5.21}, {"charges": "0/-1", "above_valence_band_eV": 0.88, "below_conduction_band_eV": 4.94}]}, "structure": {"cell": {"a": 6.01, "b": 7.61, "c": 11.832, "beta": 118.13}, "sites": [["Ba", "4e", 0.0355, -0.0012, 0.3028], ["Ba", "4e", 0.3192, 0.658, 0.5793], ["Ge", "4e", 0.336, 0.2209, 0.5805], ["O", "4e", 0.1459, 0.1805, 0.1399], ["O", "4e", 0.231, 0.1826, 0.9269], ["O", "4e", 0.299, 0.5074, 0.073], ["O", "4e", 0.3457, 0.7222, 0.3249]], "relaxed_in": "r²SCAN", "starting_structure": "a calculated one from the Alexandria database"}, "ground_state": {"method": "r²SCAN", "program": "our DFT code", "energy_above_hull_meV_per_atom": 0, "magnetic_order": "none"}, "notes_on_the_results": {"notes": ["VASP then ran HSE06 on four of the defect's structures and on the perfect cell, with the atoms held. Those are the states that were stable in r²SCAN or might become so, and the hybrid hasn't tested any other charge. The valence-band top is the perfect cell's highest level, moved by r²SCAN's step from its k-point to the true top, and the gap of 5.8 eV is HSE06's by our DFT code.", "As the Fermi level rises through the gap, the defect's charge goes from +1 to 0, then −1. (+1/0) lies 0.62 eV above the valence-band top and 5.21 eV below the conduction-band bottom. (0/−1) lies 0.88 eV above the valence-band top and 4.94 eV below the conduction-band bottom.", "Counting from the valence-band top, the study from r²SCAN's energies, in the same gap, has (+1/0) unsettled at 0.02 eV; (0/−1) at 1.28 eV. That study's energy at a charge of 0 isn't plain r²SCAN's, whose self-interaction tends to spread a carrier. The trapped hole's energy is taken from its orbital, as calculated in the same structure without that carrier.", "At a charge of −1, it has 5 O at 2.60 to 3.06 Å, where Ba had 6 O at 2.55 to 3.06 Å (of which 1 O is now 3.21 Å away). At a charge of 0, with one unpaired electron and 88% of the atoms' spin on two O, it has 7 O at 2.69 to 3.24 Å and 1 Ge at 3.23 Å, where Ba had 7 O at 2.55 to 3.13 Å and 1 Ge at 3.33 Å. At a charge of +1, it has 8 O at 2.66 to 3.16 Å and 1 Ge at 3.08 Å, where Ba had 7 O at 2.55 to 3.13 Å, and lies 0.3 Å off the site, and one O atom has moved 1.3 Å off its site, and two O have formed a bond of 1.52 Å.", "At a charge of +1, HSE06 leaves a force of 1.0 eV/Å, net of any in the perfect cell, on an atom, so that state might gain up to some tenths of an eV by relaxing. With self-interaction taken out, the study in r²SCAN traps a hole 1.28 eV from the valence-band top, at a charge of 0. Methods can differ by half an eV or more on such a carrier, even on one structure.", "In the study in r²SCAN, the last hole at a charge of +1 is bound hardly more deeply, if at all, than one that traps itself in the perfect crystal, which gains 0.92 eV with its self-interaction avoided. So it may belong or pass to the host, and that charge may not be stable. HSE06 often makes so wide a gap too narrow, by a few tenths of an eV or, in the widest, by over 2 eV, so levels may lie further from one edge or both than is given, and one just inside the true gap may be missed."]}, "run_times": {"this_property": ["Our DFT code, r²SCAN single point (28 atoms, 24 k-points): 15 s on 4 vCPUs (AMD EPYC).", "Our DFT code, HSE06 single point with band energies (28 atoms, 12 k-points, bands at 1 k-point): 2.2 min on 16 vCPUs (AMD EPYC).", "Our DFT code, r²SCAN single point with band energies (28 atoms, 40 k-points, bands at 4 k-points): 11 s on 16 vCPUs (AMD EPYC).", "Our DFT code, r²SCAN DFPT Γ-point phonons, permittivity and Born charges with their ground state (28 atoms, 24 k-points, further k-points of its own for the field's response): 2.0 min on 16 vCPUs (AMD EPYC).", "pydefect, finite-size charge corrections, 23 runs: 2 s each on 4 vCPUs, summing to 46 s.", "Its runs, timed or not, include those on the perfect crystal, and the semilocal search for the defect's structures."]}}